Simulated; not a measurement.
{"formula": "Cu12Al3Ge", "space_group": "P4/mmm", "property": "optical response and colour of a metal", "method": {"name": "r²SCAN", "program": "dft", "known_error": "In our tests on 21 metals, its reflectance near 633 nm missed the measured one by 4 percentage points in the median, but by 19 to 28 in copper, TiN and AuAl₂, and in an earlier test by 38 in VN."}, "notes": ["The spectrum is that of independent particles, without local fields or spin–orbit coupling. The free electrons' damping isn't calculated, but taken as 0.1 eV. The transitions between bands are smeared by 0.1 eV, and their lifetimes, which would smooth peaks and dips, are left out.", "A reflectance is a flat surface's at normal incidence, and the colour is that of its mirror reflection in daylight. They and ε are means over polarisations. The film is free-standing and has that mean ε, and the sunlight is AM1.5G. The sphere is far smaller than the wavelength, and a value for a range is a mean over photon energy.", "r²SCAN puts the filled d bands of Cu too high, so any transitions from them begin too low, in a true metal by some tenths of an eV.", "The lowest plasmon is taken as the first energy at which ε₁ rises through zero with an ε₂ under 2, or under 5 if that zero is sharp. The strongest peak of energy loss can lie far higher. Over 8 eV ε₁ often grazes zero, so the plasmon can be many eV wide, and another zero could have counted. Its energy hasn't been tested against measurement."], "values": {"unscreened_plasma_energy_of_free_electrons_eV": 7.69, "least_unscreened_plasma_energy_over_polarisations_eV": 7.28, "polarisation_of_plasmon_and_onset": "none, as they are those of the mean ε", "lowest_plasmon_eV": 16.9, "interband_onset_eV": null, "reflectance_percent": {"450 nm": 49, "550 nm": 55, "633 nm": 80, "650 nm": 82}, "permittivity_at_633_nm": {"ε1": -13, "ε2": 6.0}, "interband_ε2": {"0.5 eV": 68, "0.75 eV": 24, "1 eV": 13, "1.25 eV": 8.2, "1.5 eV": 7.3, "2 eV": 5.0, "3 eV": 10, "5 eV": 6.8}, "plasmonic_quality_−ε1/ε2_at_633_nm": 2.1, "colour_CIELAB": {"L*": 82, "a*": 13, "b*": 11, "C*": 17}, "sunlight_absorbed_by_an_opaque_piece_percent": 23, "daylight_through_a_10_nm_film_percent": 45, "width_of_hyperbolic_range_eV": 0.0, "absorption_of_a_small_sphere_in_water_um2_per_um3": {"400 to 700 nm": 25, "700 to 1350 nm": 2.0}, "mean_interband_ε2_from_800_to_2500_nm": 18}, "structure": {"cell": {"a": 3.648, "c": 14.589}, "sites": [["Cu", "1a", 0, 0, 0], ["Cu", "1b", 0, 0, 0.5], ["Cu", "2g", 0, 0, 0.2503], ["Cu", "4i", 0, 0.5, 0.1247], ["Cu", "4i", 0, 0.5, 0.3742], ["Al", "1c", 0.5, 0.5, 0], ["Al", "2h", 0.5, 0.5, 0.2489], ["Ge", "1d", 0.5, 0.5, 0.5]], "relaxed_in": "r²SCAN", "starting_structure": "a calculated one from the Alexandria database"}, "ground_state": {"method": "r²SCAN", "program": "dft", "energy_above_hull_meV_per_atom": 20, "magnetic_order": "none"}, "notes_on_the_results": {"notes": ["The free electrons' plasma energy is 7.69 eV (7.9 across c and 7.3 along c). With the transitions between bands, the lowest plasmon lies at 16.90 eV, where the mean ε₁ rises through zero and ε₂, with the free electrons' part, is 0.90.", "Up to 8 eV, the mean ε₂ of the transitions between bands has local peaks of 11 at 3.6 eV and 7.1 at 5.3 eV. It is already over 1 at 0.3 eV, the lowest energy that is looked at, so no onset is given. A clear window, in which it stays under 1 just above the plasmon, is looked for only where the plasmon lies under 5 eV.", "At 633 nm, depending on the polarisation, it reflects 79% across c and 82% along c, a contrast of 3 points.", "The absorption of a small sphere of it in water has no strong, clear peak between 0.5 and 5 eV, but rises to 67 μm² per μm³ by 5 eV. The sphere's plasmon needs ε₁ near −3.5 and a small ε₂."]}, "run_times": {"this_property": ["r²SCAN single point with independent-particle optics (16 atoms, 288 k-points, 192 bands, k·p interpolation between the k-points): 2.7 min on 4 vCPUs (AMD EPYC)."]}}